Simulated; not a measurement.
{"formula": "Mg14ZnSi", "space_group": "P-6m2", "property": "orbital make-up of the electronic states", "method": {"name": "r²SCAN, with Löwdin's projections of the states", "program": "our DFT code", "known_error": "In our tests on 61 crystals, our DFT code and VASP agreed within 0.05 eV on a centre and 1 point on a share nine times in ten, but another choice of orbitals often changes a share by 10 to 60% of itself, and typically moves a centre by 0.1 eV, or by 0.3 for an early metal's d and 0.7 for a metal's p."}, "notes": ["Our DFT code projects the states on free atoms' orbitals, made orthogonal by Löwdin's method, and our own script averages over energy, so counts and shares are approximate.", "A shell's centre is the mean energy of the middle 80% of its filled states, over all its element's atoms, and its marks are the means around their 10% and 90% points. Its count includes its share of the bonds, so a formally empty shell has one too.", "In our tests against measurement (in arXiv:1505.05245 and arXiv:2007.11150), r²SCAN put the d states of Zn and Cd 1.6 to 3.2 eV too high.", "Energies are from the Fermi level, and states are counted down to −17 eV. A shell may have gaps between its marks, so its centre is a mean and needn't be a level. Weight in a distant band can pull a mark far out, and the centre too.", "Densities of states are of both spins, and are converged to about 5%, except beside narrow peaks and in dips. Those at the Fermi level are averaged over about 0.1 eV, so beside a steep edge they take in its tail."], "caution": "Some of these results are doubtful; see the notes after them.", "structure": {"cell": {"a": 6.219, "c": 10.08}, "sites": [["Mg", "2g", 0, 0, 0.2497], ["Mg", "3j", 0.8334, 0.1666, 0], ["Mg", "3k", 0.8344, 0.1656, 0.5], ["Mg", "6n", 0.4969, 0.5031, 0.2512], ["Zn", "1c", "1/3", "2/3", 0], ["Si", "1d", "1/3", "2/3", 0.5]], "relaxed_in": "r²SCAN", "starting_structure": "a calculated one from the Alexandria database"}, "values": {"filled_shells": {"Zn 3d": {"electrons_per_atom": 10.0, "centre_eV": -7.4, "lower_mark_eV": -7.4, "upper_mark_eV": -7.4}, "Si 3p": {"electrons_per_atom": 4.0, "centre_eV": -2.78, "lower_mark_eV": -5.1, "upper_mark_eV": -0.7}}, "states_at_the_fermi_level_per_eV_per_atom": 0.38, "mean_states_per_eV_per_atom_in_ranges_from_the_fermi_level": {"−1.5 to 0 eV": 0.36, "−0.3 to 0 eV": 0.36, "0 to 0.3 eV": 0.37, "0 to 1.5 eV": 0.4}, "shares_at_the_fermi_level_percent": {"Si 3p": 11, "the rest": 89}, "states_at_the_fermi_level_per_eV_per_atom_of_its_element": {"Zn 3d": 0.006, "Si 3p": 0.67}}, "ground_state": {"method": "r²SCAN", "program": "our DFT code", "energy_above_hull_meV_per_atom": 84, "magnetic_order": "none"}, "notes_on_the_results": {"notes": ["Within 1.5 eV of the Fermi level the density of states, per eV and atom and averaged over about 0.1 eV, is highest (0.44) at +1.05 eV. Within 1.5 eV of the Fermi level it is lowest (0.30) at −0.70 eV.", "The rest of the states lies in shells that aren't named, such as most elements' outer s, or in no orbital, as between the atoms. At the Fermi level it is so large that the named shells are a poor description. Most metals' empty p shells aren't projected on, so their neighbours' counts and shares take in part of that weight.", "The remaining notes are on the crystal's structure and ground state.", "Learned potentials relaxed some other structures of this formula and put them higher, and DFT didn't calculate them, so one may still be lower."]}, "run_times": {"this_property": ["Our DFT code, r²SCAN single point with density of states (16 atoms, 196 k-points, 1,008-point k-mesh for the density of states): 35 s on 16 vCPUs (Intel Xeon)."]}}